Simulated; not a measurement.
{"formula": "Zr3Fe2Cu2P4", "space_group": "P-3m1", "property": "electric field gradients and quadrupole couplings", "method": {"name": "r²SCAN", "program": "dft", "known_error": "In our tests on 74 crystals, none a known magnet or with a U, 83 quadrupole couplings lay typically 10% from the measured ones, but small ones can be far off, and in four salts with nearly degenerate d orbitals Fe's Mössbauer splittings were mostly 1.6 to 3 times too large."}, "notes": ["The gradients are for atoms at rest. Vzz is the tensor's principal value of largest size. A coupling is the size of eQVzz/h, for the isotope's tabulated quadrupole moment Q (Stone, IAEA, INDC(NDS)-0833, 2021). A site's number counts its element's sites in the structure's order.", "The gradients are those of the magnetic state, whose order, uneven filling of the orbitals or slight distortion can give a site a gradient or an asymmetry that the structure's symmetry forbids. Where it makes a site's atoms differ, the largest is given. An NQR line leaves out the hyperfine field of that order, which would split it.", "The remaining notes are on the crystal's structure and ground state.", "r²SCAN puts the magnetic metals Cr, Fe and Co too low in energy beside many of their compounds, so one that has been made can seem unstable, most of all where that element is among its competing phases.", "r²SCAN can give a metal moments that are too large, or that the real one lacks, and can choose the wrong order."], "caution": "Some of these results are doubtful; see the notes after them.", "structure": {"cell": {"a": 3.779, "c": 13.325}, "sites": [["Zr", "1a", 0, 0, 0], ["Zr", "2c", 0, 0, 0.2778], ["Fe", "2d", "1/3", "2/3", 0.4349], ["Cu", "2d", "1/3", "2/3", 0.8627], ["P", "2d", "1/3", "2/3", 0.1368], ["P", "2d", "1/3", "2/3", 0.6057]], "relaxed_in": "r²SCAN", "starting_structure": "a calculated one from the Alexandria database"}, "values": {"sites": {"Zr1": {"Vzz_1e21_V_per_m2": -0.07, "asymmetry": 0.55, "isotope": "91Zr", "quadrupole_coupling_size_MHz": 0.317, "highest_NQR_line_MHz": 0.09}, "Zr2": {"Vzz_1e21_V_per_m2": 0.29, "asymmetry": 0.24, "isotope": "91Zr", "quadrupole_coupling_size_MHz": 1.22, "highest_NQR_line_MHz": 0.361}, "Fe": {"Vzz_1e21_V_per_m2": -1.69, "asymmetry": 0.85}, "Cu": {"Vzz_1e21_V_per_m2": -0.59, "asymmetry": 0.08, "Vzz_axis": "along c", "isotope": "63Cu", "quadrupole_coupling_size_MHz": 3.16, "highest_NQR_line_MHz": 1.58}, "P1": {"Vzz_1e21_V_per_m2": -0.42, "asymmetry": 0.14}, "P2": {"Vzz_1e21_V_per_m2": 1.8, "asymmetry": 0.2}}}, "ground_state": {"method": "r²SCAN", "program": "dft", "energy_above_hull_meV_per_atom": 71, "magnetic_order": "antiferromagnetic"}, "notes_on_the_results": {"notes": ["By Löwdin's projections, Cu's d orbitals hold 9.65 electrons, and dxy + dx²−y² − (dxz + dyz)/2 − dz² is −0.08, with z along the axis of Vzz. These counts move charge from anions to cations, so they compare only between sites with like neighbours, and to about 0.03 electron. A positive imbalance makes Vzz more positive, but uneven p orbitals, which aren't counted, often outweigh it.", "At Zr1, Zr2, Fe, P1 and P2, a coarser mesh of k-points may change the gradient by up to a quarter, or by 0.04 × 10²¹ V/m² where it is small.", "Where the asymmetry is near 1, Vzz's sign and axis say little.", "The remaining notes are on the crystal's structure and ground state.", "In its magnetic order, a distortion shifts atoms by up to 0.01 Å, which is averaged out in the structure that is given."]}, "run_times": {"this_property": ["r²SCAN single point with electric field gradients, 2 runs (22 atoms, spin-polarised): 53 s (320 k-points) and 2.4 min (640 k-points) on 16 vCPUs (AMD EPYC).", "r²SCAN single point (22 atoms, 320 k-points, spin-polarised): 76 s on 16 vCPUs (AMD EPYC).", "Together these used 72 vCPU-minutes."]}}